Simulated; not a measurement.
{"series": "Core levels of the products of the adsorption of chlorinating gases on bare W(110)", "what_changes": "the gas", "about": "These values are gathered from the members' own records, and the series may have further members that aren't given here. A pair of members is compared in the methods that have both. The methods disagree on it if two put it in opposite orders, each by more than any stated margin, and it's otherwise too close to tell if one is within that margin. Signs are counted likewise. A percentage is null where the mean size is within the margin. Agreement between methods doesn't show that they're right.", "quantities": [{"quantity": "Cl 2p3/2 binding energy from the Fermi level, in eV", "methods_and_checks": ["Plane-wave PAW DFT in VASP 6.6.1, as the difference of total energies with and without a core hole, corrected on a surface for the hole's periodic images. Each functional takes the same structure, which r²SCAN+rVV10 in our DFT code relaxed, mostly from a learned potential's proposal. Each element's binding energies are tied to one measured line, so the functionals' agreement on their size shows little, and it's their changes between members that test them. The runs have a frozen core, and on our test molecules r²SCAN's 2p shifts of Al, Si, P and S were on average 6 to 7% larger than all-electron PySCF's, by up to 0.6 eV, and some metals' were off by as large a share or more. A small shift whose initial- and final-state parts nearly cancel can be off by a larger one. A member with unlike atoms of an element gives the sort that its note names. Unless the quantity names an element, that atom can be of another element from one member to the next, as the one that binds comes first. Outside metals each face has its own zero, its vacuum level, so a change of binding energy between faces includes that of their potentials, and spectra wouldn't show it as it stands. Members can differ in their site and coverage, and their own records have the known errors."], "members": [{"member": "HCl", "note": "2p3/2 of Cl, bonded to 3 W of the surface; its sort is unchecked against measurements", "r²SCAN": 199.58, "RPBE": 199.63, "PBEsol": 199.66}, {"member": "Cl2", "note": "2p3/2 of Cl, bonded to 3 W of the surface; its sort is unchecked against measurements", "r²SCAN": 199.63, "RPBE": 199.68, "PBEsol": 199.7}, {"member": "BCl3", "note": "2p3/2 of Cl, bonded to 3 W of the surface; its sort is unchecked against measurements", "r²SCAN": 199.55, "RPBE": 199.61, "PBEsol": 199.65}, {"member": "SOCl2", "note": "2p3/2 of Cl, bonded to 3 W of the surface; its sort is unchecked against measurements", "r²SCAN": 199.59, "RPBE": 199.65, "PBEsol": 199.67}], "agreement": {"margin": 0.1, "all methods": {"on_each_member's_sign": {"agree": 4, "disagree": 0}, "on_each_pair's_order": {"agree": 0, "disagree": 0, "too_close_to_tell": 6}}, "RPBE against r²SCAN": {"on_each_member's_sign": {"agree": 4, "disagree": 0}, "on_each_pair's_order": {"agree": 0, "disagree": 0, "too_close_to_tell": 6}, "mean_difference": 0.055, "mean_absolute_difference_as_percent_of_the_mean_size": 0.0, "mean_absolute_difference_in_changes_between_members_as_percent_of_their_mean_size": null}, "PBEsol against r²SCAN": {"on_each_member's_sign": {"agree": 4, "disagree": 0}, "on_each_pair's_order": {"agree": 0, "disagree": 0, "too_close_to_tell": 6}, "mean_difference": 0.0825, "mean_absolute_difference_as_percent_of_the_mean_size": 0.0, "mean_absolute_difference_in_changes_between_members_as_percent_of_their_mean_size": null}}}, {"quantity": "shift of the named atom's line from the free molecule's, in eV", "methods_and_checks": ["Plane-wave PAW DFT in VASP 6.6.1, as the difference of total energies with and without a core hole, corrected on a surface for the hole's periodic images. Each functional takes the same structure, which r²SCAN+rVV10 in our DFT code relaxed, mostly from a learned potential's proposal. Each element's binding energies are tied to one measured line, so the functionals' agreement on their size shows little, and it's their changes between members that test them. The runs have a frozen core, and on our test molecules r²SCAN's 2p shifts of Al, Si, P and S were on average 6 to 7% larger than all-electron PySCF's, by up to 0.6 eV, and some metals' were off by as large a share or more. A small shift whose initial- and final-state parts nearly cancel can be off by a larger one. A member with unlike atoms of an element gives the sort that its note names. Unless the quantity names an element, that atom can be of another element from one member to the next, as the one that binds comes first. Outside metals each face has its own zero, its vacuum level, so a change of binding energy between faces includes that of their potentials, and spectra wouldn't show it as it stands. Members can differ in their site and coverage, and their own records have the known errors."], "members": [{"member": "HCl", "note": "2p3/2 of Cl, bonded to 3 W of the surface; counted from free HCl's Cl bonded to H; its sort is unchecked against measurements", "r²SCAN": -2.89, "RPBE": -3.07, "PBEsol": -2.81}, {"member": "Cl2", "note": "2p3/2 of Cl, bonded to 3 W of the surface; counted from free Cl2's Cl bonded to Cl; its sort is unchecked against measurements", "r²SCAN": -3.38, "RPBE": -3.48, "PBEsol": -3.29}, {"member": "BCl3", "note": "1s of B in BCl, bonded to Cl, and to 4 W of the surface; counted from free BCl3's B bonded to 3 Cl; its sort is unchecked against measurements", "r²SCAN": -6.84, "RPBE": -6.63, "PBEsol": -6.35}, {"member": "SOCl2", "note": "2p3/2 of Cl, bonded to 3 W of the surface; counted from free SOCl2's Cl bonded to S; its sort is unchecked against measurements", "r²SCAN": -1.92, "RPBE": -1.99, "PBEsol": -1.83}], "agreement": {"margin": 0.1, "all methods": {"on_each_member's_sign": {"agree": 4, "disagree": 0}, "on_each_pair's_order": {"agree": 6, "disagree": 0}}, "RPBE against r²SCAN": {"on_each_member's_sign": {"agree": 4, "disagree": 0}, "on_each_pair's_order": {"agree": 6, "disagree": 0}, "mean_difference": -0.035, "mean_absolute_difference_as_percent_of_the_mean_size": 3.7, "mean_absolute_difference_in_changes_between_members_as_percent_of_their_mean_size": 7.9}, "PBEsol against r²SCAN": {"on_each_member's_sign": {"agree": 4, "disagree": 0}, "on_each_pair's_order": {"agree": 6, "disagree": 0}, "mean_difference": 0.188, "mean_absolute_difference_as_percent_of_the_mean_size": 5.0, "mean_absolute_difference_in_changes_between_members_as_percent_of_their_mean_size": 8.1}}}, {"quantity": "shift from the substrate's own line, of a surface atom that the species has changed, in eV", "methods_and_checks": ["Plane-wave PAW DFT in VASP 6.6.1, as the difference of total energies with and without a core hole, corrected on a surface for the hole's periodic images. Each functional takes the same structure, which r²SCAN+rVV10 in our DFT code relaxed, mostly from a learned potential's proposal. Each element's binding energies are tied to one measured line, so the functionals' agreement on their size shows little, and it's their changes between members that test them. The runs have a frozen core, and on our test molecules r²SCAN's 2p shifts of Al, Si, P and S were on average 6 to 7% larger than all-electron PySCF's, by up to 0.6 eV, and some metals' were off by as large a share or more. A small shift whose initial- and final-state parts nearly cancel can be off by a larger one. A member with unlike atoms of an element gives the sort that its note names. Unless the quantity names an element, that atom can be of another element from one member to the next, as the one that binds comes first. Outside metals each face has its own zero, its vacuum level, so a change of binding energy between faces includes that of their potentials, and spectra wouldn't show it as it stands. Members can differ in their site and coverage, and their own records have the known errors."], "members": [{"member": "HCl", "note": "4f7/2 of surface W bonded to 10 W, and to Cl of the species; its sort is unchecked against measurements", "r²SCAN": -0.16, "RPBE": -0.15, "PBEsol": -0.14}, {"member": "Cl2", "note": "4f7/2 of surface W bonded to 10 W, and to Cl of the species; its sort is unchecked against measurements", "r²SCAN": -0.13, "RPBE": -0.13, "PBEsol": -0.12}, {"member": "BCl3", "note": "4f7/2 of surface W bonded to 10 W, and to B of the species; its sort is unchecked against measurements", "r²SCAN": -0.36, "RPBE": -0.35, "PBEsol": -0.34}, {"member": "SOCl2", "note": "4f7/2 of surface W bonded to 10 W, and to O of the species; its sort is unchecked against measurements", "r²SCAN": -0.06, "RPBE": -0.06, "PBEsol": -0.06}], "agreement": {"margin": 0.1, "all methods": {"on_each_member's_sign": {"agree": 3, "disagree": 0, "too_close_to_tell": 1}, "on_each_pair's_order": {"agree": 3, "disagree": 0, "too_close_to_tell": 3}}, "RPBE against r²SCAN": {"on_each_member's_sign": {"agree": 3, "disagree": 0, "too_close_to_tell": 1}, "on_each_pair's_order": {"agree": 3, "disagree": 0, "too_close_to_tell": 3}, "mean_difference": 0.005, "mean_absolute_difference_as_percent_of_the_mean_size": 2.8, "mean_absolute_difference_in_changes_between_members_as_percent_of_their_mean_size": 4.3}, "PBEsol against r²SCAN": {"on_each_member's_sign": {"agree": 3, "disagree": 0, "too_close_to_tell": 1}, "on_each_pair's_order": {"agree": 3, "disagree": 0, "too_close_to_tell": 3}, "mean_difference": 0.0125, "mean_absolute_difference_as_percent_of_the_mean_size": 7.0, "mean_absolute_difference_in_changes_between_members_as_percent_of_their_mean_size": 7.5}}}]}